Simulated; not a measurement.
{"formula": "Ho2CuB4O10", "space_group": "P2_1/c", "property": "magnetic ground state among collinear orders", "method": {"name": "r²SCAN+U (U = 3 eV on Cu)", "program": "our DFT code", "known_error": "It can choose the wrong order, or give one to a crystal that really has none, and on three antiferromagnets of divalent Cu in our tests, r²SCAN with a U made the strongest coupling 1.3 to 1.9 times the measured one. Its competing phases and elements may have used one too. Put on one zero, their energies agreed within 0.13 meV per atom in nine of ten, but about one magnetic run in fifty ended in another state."}, "notes": ["The moments are spins alone, and a site's is that within a sphere whose radius is about 0.4 of its atom's shortest bond.", "A label such as O1 counts that element's sites, in the structure's order.", "Ho is calculated as trivalent, with its 4f electrons held in the core, so their moment and levels are left out. Its PAW file is pslibrary's, regenerated with an added f projector that was set by agreement with VASP.", "In our tests on ten oxides and oxychlorides of divalent Cu, the gap in r²SCAN with a U missed measured ones by 0.4 eV on average, and was from 1.0 too narrow to 0.4 too wide."], "caution": "Some of these results are doubtful; see the notes after them.", "values": {"magnetic_order_without_4f_moments": "ferromagnetic", "kind_of_order_is_decided_in_this_method": false, "net_moment_without_4f_moments_μB_per_formula_unit": 1.0, "magnetisation_without_4f_moments_T": 0.076, "site_moments_without_4f_moments_μB": {"Cu": 0.71, "O1": 0.06, "O3": 0.05}, "list_of_orders": [{"order": "parallel spins", "energy_meV_per_magnetic_atom": 0}, {"order": "spins opposed in none of the Cu–Cu pairs at 4.54 Å, all at 5.89 Å and none at 7.22 Å", "energy_meV_per_magnetic_atom": 0.0}, {"order": "spins opposed in none of the Cu–Cu pairs at 4.54 Å, half at 5.89 Å and all at 7.22 Å", "energy_meV_per_magnetic_atom": 0.0}, {"order": "spins opposed in none of the Cu–Cu pairs at 4.54 Å, half at 5.89 Å and none at 7.22 Å", "energy_meV_per_magnetic_atom": 0.0}, {"order": "spins opposed in all of the Cu–Cu pairs at 4.54 Å, none at 5.89 Å and none at 7.22 Å", "energy_meV_per_magnetic_atom": 0.2}]}, "structure": {"cell": {"a": 4.543, "b": 7.223, "c": 9.3, "beta": 90.45}, "sites": [["Ho", "4e", 0.003, 0.1038, 0.6657], ["Cu", "2a", 0, 0, 0], ["B", "4e", 0.4634, 0.7326, 0.0815], ["B", "4e", 0.4697, 0.0978, 0.1614], ["O", "4e", 0.2155, 0.5902, 0.3355], ["O", "4e", 0.2332, 0.6107, 0.0419], ["O", "4e", 0.3226, 0.5884, 0.6386], ["O", "4e", 0.3388, 0.1662, 0.2992], ["O", "4e", 0.3529, 0.2195, 0.0454]], "relaxed_in": "r²SCAN+U (U = 3 eV on Cu)", "starting_structure": "a measured one from the Crystallography Open Database"}, "ground_state": {"method": "r²SCAN+U", "program": "our DFT code", "energy_above_hull_meV_per_atom": 0}, "notes_on_the_results": {"notes": ["By their coarse meshes of k-points, the list's energies can be several meV off.", "The magnetic order is undecided, since the lowest states are too close to rank with confidence. One of them has opposed spins and no net moment, and the values are for another.", "This is the lowest state found from nine collinear starts. The list's distances and energies, per Cu, are from rougher runs with fewer k-points, on the structure relaxed from parallel spins. With the full k-points, and relaxed only where that promised a gain, the best other state lies within 0.1 meV per Cu of it. In the rougher runs, an opposed order at +0.2 meV per Cu has a gap in r²SCAN+U that is 0.05 eV wider than parallel spins'. The list leaves out further states, from +0.2 up.", "The electrons with a U may settle in several states, and this is the lowest that a search found in this cell."]}}